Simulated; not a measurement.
{"formula": "Pt2SnS6", "space_group": "C2/m", "property": "dielectric response", "method": {"name": "r²SCAN perturbation theory for the field, and r²SCAN+rVV10 finite displacements for the vibrations, at 0 K", "program": "dft", "known_error": "In our tests against measurements, in r²SCAN, electronic permittivities over 5, in transition metals' compounds, were typically 16% too high (12 crystals), and static ones under 20 in those compounds were 13% off (10, mostly measured at room temperature)."}, "notes": ["In our tests on crystals that have gaps under 1.5 eV and no Pb or Bi, the electronic permittivity was up to 40% off.", "The indices and the reflectance, at normal incidence, hold well below the gap and above the vibrations, and the polarisability is by Clausius and Mossotti's relation. A single permittivity is a mean over directions, and the single index and the reflectance follow from the mean electronic permittivity. The principal indices are listed lowest first, and the birefringence is their spread.", "Tensors have x along a and y in the plane of a and b, and a Born tensor is that of the atom at its site's listed position, with a row for each direction of the field. An element's sites are numbered in the structure's order.", "The listed frequencies are harmonic, at Γ and transverse, with each degenerate set given once. Stability away from Γ wasn't calculated.", "The values leave out spin–orbit coupling.", "The remaining notes are on the crystal's structure and ground state.", "The gap in r²SCAN+rVV10 is typically 20 to 30% too narrow, by our tests."], "values": {"static_permittivity": 12.4, "electronic_permittivity": 9.57, "ionic_permittivity": 2.83, "refractive_index": 3.09, "principal_refractive_indices": [2.461, 3.289, 3.439], "birefringence": 0.978, "reflectance_below_the_gap": 0.261, "electronic_polarisability_Å3_per_formula_unit": 32.9, "static_permittivity_tensor": [[6.7, 0, 1.51], [0, 16.0, 0], [1.51, 0, 14.5]], "electronic_permittivity_tensor": [[6.24, 0, 0.92], [0, 11.8, 0], [0.92, 0, 10.6]], "born_charges_e": [{"site": "Pt", "mean": 1.17, "tensor": [[-0.19, 0, 0.24], [0, 2.55, 0], [0.26, 0, 1.13]]}, {"site": "Sn", "mean": 4.14, "tensor": [[2.02, 0, 1.05], [0, 4.59, 0], [1.49, 0, 5.82]]}, {"site": "S1", "mean": -1.15, "tensor": [[-0.22, 0, -0.22], [0, -2.13, 0], [-0.55, 0, -1.09]]}, {"site": "S2", "mean": -0.52, "tensor": [[0.11, 0, -0.09], [0, -1.15, 0], [-0.09, 0, -0.52]]}, {"site": "S3", "mean": -1.57, "tensor": [[-0.71, 0, -0.45], [0, -1.56, 0], [-0.36, 0, -2.43]]}], "infrared_active_frequencies_cm-1": [81, 93, 159, 243, 266, 282, 292, 308, 318, 328, 339, 356], "permittivity_that_each_adds": [0.08, 0.59, 0.58, 0.39, 0.03, 0.61, 0.18, 0.25, 0.03, 0.09, 0.0, 0.0], "other_optical_frequencies_cm-1": [88, 107, 161, 228, 279, 290, 301, 306, 307, 322, 330, 351], "highest_polar_longitudinal_frequency_cm-1": 356}, "structure": {"cell": {"a": 11.417, "b": 3.579, "c": 9.937, "beta": 113.78}, "sites": [["Pt", "4i", 0.3312, 0, 0.6641], ["Sn", "2a", 0, 0, 0], ["S", "4i", 0.0165, 0, 0.2647], ["S", "4i", 0.3206, 0, 0.42], ["S", "4i", 0.3257, 0, 0.9016]], "relaxed_in": "r²SCAN+rVV10", "starting_structure": "a calculated one from the Alexandria database"}, "ground_state": {"method": "r²SCAN+rVV10", "program": "dft", "energy_above_hull_meV_per_atom": 0, "magnetic_order": "none"}, "notes_on_the_results": {"notes": ["Light that passes straight through the layers has indices of 3.289 and 3.439, which differ by 0.149.", "For a field straight across the layers the static permittivity is 6.42. Of the 2.83 that the ions add to the mean permittivity, 0.61 comes from the vibration at 282 cm⁻¹ (kinetic energy 77% S and 20% Pt), 0.59 from that at 93 cm⁻¹ (64% Sn, 19% S and 18% Pt) and 0.58 from that at 159 cm⁻¹ (66% Sn, 18% S and 16% Pt). The polar vibrations' mean frequency, weighted by what each adds and taken over inverse squares, is 158 cm⁻¹. That leaves out those under 93 cm⁻¹, which together add only 0.08.", "The lowest optical vibration's kinetic energy is 56% Sn, 26% S and 19% Pt, and the highest one's 93% S.", "The structure's symmetry forbids piezoelectricity."]}, "run_times": {"this_property": ["r²SCAN+rVV10 finite-difference Γ-point phonons with their ground state (9 atoms, 120 k-points): 55 s on 16 vCPUs (AMD EPYC).", "r²SCAN DFPT permittivity and Born charges with their ground state (9 atoms, 120 k-points, further k-points of its own for the field's response): 32 s on 16 vCPUs (AMD EPYC).", "Together these used 23 vCPU-minutes."]}}